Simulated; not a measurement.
{"material": "Ti₃Cu₄ on InAs(001)", "family": "metallic compounds on III–V and II–VI semiconductors", "design": {"semiconductor": "InAs", "face": "(001)", "contact": "Ti3Cu4"}, "name": "Ti₃Cu₄ on InAs(001)", "semiconductor": "InAs", "semiconductor_face": "(001)", "contact": "Ti3Cu4", "contact_structure": "relaxed from COD 1525233", "contact_space_group": "I4/mmm", "spin": "none, so any magnetic order is left out", "terminating_element": null, "segregated_element": null, "method": "Periodic cells of alternating semiconductor and contact, each with two interfaces and its own orientation of the contact, which takes the strain. The learned potential PET-MAD chose each cell's endings and arrangement. Our DFT code then relaxed all but the semiconductor's middle in r²SCAN (PAW, 480 eV). A barrier joins r²SCAN's Fermi level to the bulk's HSE06 band edges through the electrostatic potential in that middle, with spin–orbit coupling in the valence edge. It and the interface energy are means of the cell's two interfaces. The interface energy is against the bulk semiconductor and the strained contact, whose strain energy is the learned potential's, at the chemical potentials given, which are in the middle of any range that is left free, and against the pure element for any added atoms. That with no reservoir has each cell at the potentials that favour it least, of those that the two crystals allow. A relaxation has settled once its forces are under 0.12 eV/Å and the next step promises under 0.03 eV, or once they are under 0.35 eV/Å and two steps have gained under 0.03 eV.", "check_against_measurements": {"summary": "This method failed its comparison with measurements on such contacts. Against 47 published barriers of cleanly laid contacts on III–V crystals, nearly all pure metals and two on an antimony-covered face, it was 0.30 eV off (root mean square), and 0.19 eV too low on average. The difference between two contacts on one crystal was 0.22 eV off, which is worse than the 0.17 eV of predicting none, though the difference between two semiconductors under one metal did beat that. These compounds, the ordered alloys and interface energies are unchecked. So these values are this method's, and aren't known to be a real contact's.", "properties": {}}, "notes": ["arsenic's chemical potential is against its layers as r²SCAN relaxed them, which lie much further apart than in grey arsenic", "every interface is clean and at 0 K; the search lets the outer 3 to 4 Å of each crystal mix, which for a reactive metal can take up most or all of the contact, as that may be only 11 Å thick", "the search is short and can miss the lowest arrangement, and the barriers have no image lowering or band bending", "the k-mesh is shifted to leave out the zone's centre, so states at a band's very edge aren't sampled; a negative barrier means that the Fermi level lies in the band, and its size is rough", "VASP supplied the band edges' small steps from the k-mesh to the true extrema, and the spin–orbit shift"], "caution": "Some of these results are doubtful; see the notes after them.", "electron_barrier_eV": -0.43, "hole_barrier_eV": 0.68, "hse06_band_gap_eV": 0.25, "interface_energy_J_per_m2": -0.06, "interface_energy_with_no_reservoir_J_per_m2": 0.41, "values_are": "means over the cells", "cells_without_a_result": 0, "barrier_standard_error_eV": 0.24, "barrier_standard_error_is": "from these cells' scatter", "chemical_potentials_against_the_elements_eV": {"In": -0.39, "As": -0.39, "Ti": -0.16, "Cu": -0.12}, "cells": [{"contact_face": "(001)", "contact_strains_percent": [-2.0, -2.0], "area_angstrom2": 93.3, "formula": "As42Cu40In35Ti48", "electron_barrier_eV": -0.19, "hole_barrier_eV": 0.44, "interface_energy_J_per_m2": -0.29, "k_mesh": [4, 4, 1], "largest_force_eV_per_angstrom": 0.062, "relaxation_settled": true, "thickest_mixed_layer_angstrom": 0.5, "contact_atoms": 88, "contact_atoms_over_3.6_angstrom_from_the_semiconductors": 50, "structure_from_the_learned_potential": {"lattice_angstrom": [[4.319, 8.638, 0.0], [-8.638, 4.319, 0.0], [-0.443, -2.987, 35.806]], "species": ["Cu", "Cu", "Cu", "Cu", "Cu", "Cu", "Cu", "Cu", "Cu", "Cu", "Ti", "Ti", "Ti", "Ti", "Ti", "Ti", "Ti", "Ti", "Ti", "Ti", "As", "Ti", "Ti", "Ti", "Ti", "Ti", "Ti", "Ti", "Ti", "Ti", "As", "As", "As", "As", "As", "In", "In", "In", "In", "In", "As", "As", "As", "As", "As", "In", "In", "In", "In", "In", "As", "As", "As", "As", "As", "In", "In", "In", "In", "In", "As", "As", "As", "As", "As", "In", "In", "In", "In", "In", "As", "As", "As", "As", "As", "In", "In", "In", "In", "In", "As", "As", "As", "As", "As", "In", "In", "In", "In", "In", "As", "As", "As", "As", "As", "In", "In", "In", "In", "In", "As", "As", "As", "As", "As", "Ti", "Ti", "Ti", "Ti", "Ti", "Ti", "Ti", "Ti", "Ti", "As", "Ti", "Ti", "Ti", "Ti", "Ti", "Ti", "Ti", "Ti", "Ti", "Ti", "Cu", "Cu", "Cu", "Cu", "Cu", "Cu", "Cu", "Cu", "Cu", "Cu", "Cu", "Cu", "Cu", "Cu", "Cu", "Cu", "Cu", "Cu", "Cu", "Cu", "Ti", "Ti", "Ti", "Ti", "Ti", "Ti", "Ti", "Ti", "Ti", "Ti", "Cu", "Cu", "Cu", "Cu", "Cu", "Cu", "Cu", "Cu", "Cu", "Cu"], "cartesian_positions_angstrom": [[-2.148, 10.768, -14.638], [-2.558, 7.767, -14.526], [-6.081, 5.164, -14.529], [0.93, 10.342, -14.454], [3.407, 6.858, -14.453], [-2.989, 4.776, -14.426], [-5.648, 8.174, -14.424], [-0.503, 1.33, -14.359], [0.504, 7.265, -14.341], [-0.011, 4.317, -14.268], [-4.792, 3.435, -13.093], [-3.471, 12.489, -13.086], [-0.843, 9.063, -13.074], [-3.833, 9.473, -13.079], [-4.326, 6.459, -13.064], [-7.293, 6.83, -12.883], [-1.353, 6.106, -12.871], [-1.84, 3.026, -12.833], [1.84, 5.573, -12.822], [2.168, 8.61, -12.828], [-2.152, 10.786, -11.519], [-0.435, 1.257, -11.209], [-3.301, 4.859, -11.223], [-5.335, 8.056, -11.219], [0.442, 7.345, -11.193], [-0.002, 4.303, -11.12], [0.493, 10.36, -11.066], [-4.806, 11.19, -11.064], [-6.146, 4.69, -11.013], [-2.472, 8.257, -10.978], [-7.154, 6.768, -10.174], [-1.489, 6.159, -10.167], [-1.96, 3.059, -10.135], [1.963, 5.539, -10.126], [2.168, 8.62, -9.995], [-4.737, 4.33, -8.478], [-3.902, 8.624, -8.472], [-7.974, 4.24, -8.467], [-0.667, 8.709, -8.452], [-0.008, 4.313, -8.163], [-0.012, 10.828, -6.93], [-4.319, 6.476, -6.903], [-4.305, 10.767, -6.929], [0.016, 2.031, -6.857], [-0.013, 6.594, -6.857], [2.16, 6.478, -5.344], [-2.16, 2.16, -5.344], [-2.16, 6.478, -5.344], [-2.16, 10.797, -5.344], [-6.478, 6.478, -5.344], [2.16, 8.638, -3.818], [-2.16, 4.319, -3.818], [-2.16, 8.638, -3.818], [-6.478, 4.319, -3.818], [2.16, 4.319, -3.818], [-4.319, 8.638, -2.29], [0.0, 0.0, -2.29], [0.0, 4.319, -2.29], [0.0, 8.638, -2.29], [-4.319, 4.319, -2.29], [-4.319, 10.797, -0.764], [0.0, 2.16, -0.764], [0.0, 6.478, -0.764], [-4.319, 2.16, -0.764], [-4.319, 6.478, -0.764], [-2.16, 6.478, 0.764], [-2.16, 10.797, 0.764], [-6.478, 6.478, 0.764], [2.16, 6.478, 0.764], [-2.16, 2.16, 0.764], [-2.16, 8.638, 2.29], [-6.478, 4.319, 2.29], [2.16, 4.319, 2.29], [2.16, 8.638, 2.29], [-2.16, 4.319, 2.29], [0.0, 4.319, 3.818], [0.0, 8.638, 3.818], [-4.319, 4.319, 3.818], [-4.319, 8.638, 3.818], [4.319, 8.638, 3.818], [0.0, 6.478, 5.344], [-4.319, 2.16, 5.344], [-4.319, 6.478, 5.344], [-4.319, 10.797, 5.344], [0.0, 2.16, 5.344], [-6.463, 6.455, 6.877], [2.155, 6.537, 6.843], [-2.156, 2.109, 6.845], [-2.176, 6.51, 6.878], [-2.159, 10.803, 6.863], [-2.278, 4.289, 8.347], [-6.369, 8.678, 8.345], [2.151, 8.641, 8.446], [-2.139, 8.668, 8.46], [-6.509, 4.3, 8.461], [-0.005, 4.335, 9.668], [-4.275, 9.31, 9.967], [-4.376, 3.663, 9.976], [-4.33, 12.549, 10.005], [-0.006, 9.063, 10.01], [-4.326, 6.49, 11.516], [-1.249, 6.299, 11.649], [-7.403, 6.686, 11.646], [-1.862, 2.849, 11.682], [1.846, 5.821, 11.684], [-4.703, 11.127, 12.513], [0.379, 10.486, 12.525], [-2.59, 8.163, 12.591], [-6.064, 4.819, 12.584], [-0.004, 4.331, 12.628], [-3.046, 4.77, 12.724], [-5.602, 8.212, 12.72], [-0.567, 1.027, 12.724], [0.552, 7.638, 12.736], [-2.166, 10.811, 13.035], [-4.33, 6.489, 14.354], [-1.276, 6.176, 14.348], [-7.373, 6.805, 14.338], [-1.794, 2.99, 14.386], [1.786, 5.681, 14.389], [2.15, 8.66, 14.572], [-3.89, 9.499, 14.604], [-4.771, 3.488, 14.601], [-3.474, 12.487, 14.599], [-0.867, 9.137, 14.612], [0.007, 4.33, 15.78], [-5.696, 8.143, 15.867], [-2.959, 4.837, 15.872], [-0.47, 1.342, 15.931], [0.467, 7.334, 15.94], [-6.082, 5.239, 15.969], [-2.584, 7.739, 15.98], [-3.444, 1.793, 16.041], [3.428, 6.9, 16.042], [-2.178, 10.814, 16.16], [-1.217, 6.03, 17.198], [-1.69, 3.107, 17.192], [2.16, 8.677, 17.255], [1.705, 5.565, 17.193], [-4.344, 6.48, 17.195], [-4.731, 3.553, 17.263], [-0.818, 9.055, 17.28], [1.222, 2.615, 17.193], [-3.524, 12.588, 17.277], [-3.961, 9.445, 17.266], [-2.58, 7.762, 18.618], [-2.994, 4.794, 18.626], [0.887, 10.437, 18.679], [0.48, 7.345, 18.661], [-5.668, 8.178, 18.64], [-6.1, 5.203, 18.664], [-2.193, 10.817, 18.695], [0.019, 4.32, 18.657], [-0.467, 1.34, 18.694], [3.413, 6.922, 18.701], [-1.208, 6.022, 20.064], [-1.674, 3.058, 20.133], [2.172, 8.712, 20.128], [1.723, 5.6, 20.128], [-4.372, 6.467, 20.041], [-4.759, 3.505, 20.063], [-0.804, 9.099, 20.043], [1.243, 2.564, 20.13], [-3.539, 12.576, 20.131], [-3.981, 9.516, 20.055]]}, "structure_relaxed_in_r2scan": {"lattice_angstrom": [[4.319, 8.638, 0.0], [-8.638, 4.319, 0.0], [-0.442, -2.989, 35.749]], "species": ["Cu", "Cu", "Cu", "Cu", "Cu", "Cu", "Cu", "Cu", "Cu", "Cu", "Ti", "Ti", "Ti", "Ti", "Ti", "Ti", "Ti", "Ti", "Ti", "Ti", "As", "Ti", "Ti", "Ti", "Ti", "Ti", "Ti", "Ti", "Ti", "Ti", "As", "As", "As", "As", "As", "In", "In", "In", "In", "In", "As", "As", "As", "As", "As", "In", "In", "In", "In", "In", "As", "As", "As", "As", "As", "In", "In", "In", "In", "In", "As", "As", "As", "As", "As", "In", "In", "In", "In", "In", "As", "As", "As", "As", "As", "In", "In", "In", "In", "In", "As", "As", "As", "As", "As", "In", "In", "In", "In", "In", "As", "As", "As", "As", "As", "In", "In", "In", "In", "In", "As", "As", "As", "As", "As", "Ti", "Ti", "Ti", "Ti", "Ti", "Ti", "Ti", "Ti", "Ti", "As", "Ti", "Ti", "Ti", "Ti", "Ti", "Ti", "Ti", "Ti", "Ti", "Ti", "Cu", "Cu", "Cu", "Cu", "Cu", "Cu", "Cu", "Cu", "Cu", "Cu", "Cu", "Cu", "Cu", "Cu", "Cu", "Cu", "Cu", "Cu", "Cu", "Cu", "Ti", "Ti", "Ti", "Ti", "Ti", "Ti", "Ti", "Ti", "Ti", "Ti", "Cu", "Cu", "Cu", "Cu", "Cu", "Cu", "Cu", "Cu", "Cu", "Cu"], "cartesian_positions_angstrom": [[-2.149, 10.768, -14.606], [-2.556, 7.754, -14.504], [-6.081, 5.174, -14.49], [0.925, 10.35, -14.414], [3.406, 6.857, -14.413], [-2.997, 4.76, -14.396], [-5.645, 8.179, -14.395], [-0.486, 1.319, -14.347], [0.491, 7.273, -14.337], [-0.009, 4.307, -14.252], [-4.804, 3.454, -13.067], [-3.471, 12.48, -13.074], [-0.845, 9.066, -13.068], [-3.823, 9.455, -13.061], [-4.317, 6.465, -13.006], [-7.292, 6.818, -12.865], [-1.353, 6.114, -12.858], [-1.813, 3.014, -12.83], [1.811, 5.585, -12.822], [2.164, 8.613, -12.809], [-2.155, 10.781, -11.527], [-0.413, 1.253, -11.18], [-3.304, 4.844, -11.231], [-5.332, 8.072, -11.223], [0.416, 7.349, -11.166], [-0.004, 4.302, -11.167], [0.497, 10.357, -11.093], [-4.813, 11.193, -11.094], [-6.122, 4.7, -11.012], [-2.5, 8.246, -10.978], [-7.138, 6.791, -10.152], [-1.508, 6.13, -10.147], [-1.962, 3.072, -10.086], [1.961, 5.524, -10.077], [2.167, 8.619, -9.981], [-4.723, 4.329, -8.49], [-3.918, 8.623, -8.479], [-7.966, 4.21, -8.519], [-0.675, 8.739, -8.514], [-0.001, 4.32, -8.131], [-0.013, 10.818, -6.922], [-4.32, 6.474, -6.898], [-4.306, 10.774, -6.918], [0.018, 2.012, -6.871], [-0.017, 6.624, -6.867], [2.16, 6.478, -5.344], [-2.16, 2.16, -5.344], [-2.16, 6.478, -5.344], [-2.16, 10.797, -5.344], [-6.478, 6.478, -5.344], [2.16, 8.638, -3.818], [-2.16, 4.319, -3.818], [-2.16, 8.638, -3.818], [-6.478, 4.319, -3.818], [2.16, 4.319, -3.818], [-4.319, 8.638, -2.29], [0.0, 0.0, -2.29], [0.0, 4.319, -2.29], [0.0, 8.638, -2.29], [-4.319, 4.319, -2.29], [-4.319, 10.797, -0.764], [0.0, 2.16, -0.764], [0.0, 6.478, -0.764], [-4.319, 2.16, -0.764], [-4.319, 6.478, -0.764], [-2.16, 6.478, 0.764], [-2.16, 10.797, 0.764], [-6.478, 6.478, 0.764], [2.16, 6.478, 0.764], [-2.16, 2.16, 0.764], [-2.16, 8.638, 2.29], [-6.478, 4.319, 2.29], [2.16, 4.319, 2.29], [2.16, 8.638, 2.29], [-2.16, 4.319, 2.29], [0.0, 4.319, 3.818], [0.0, 8.638, 3.818], [-4.319, 4.319, 3.818], [-4.319, 8.638, 3.818], [4.319, 8.638, 3.818], [0.0, 6.478, 5.344], [-4.319, 2.16, 5.344], [-4.319, 6.478, 5.344], [-4.319, 10.797, 5.344], [0.0, 2.16, 5.344], [-6.46, 6.458, 6.894], [2.152, 6.532, 6.86], [-2.153, 2.114, 6.861], [-2.179, 6.507, 6.895], [-2.16, 10.8, 6.879], [-2.302, 4.286, 8.375], [-6.341, 8.68, 8.372], [2.153, 8.643, 8.457], [-2.149, 8.666, 8.468], [-6.495, 4.3, 8.465], [-0.001, 4.331, 9.651], [-4.246, 9.316, 10.044], [-4.4, 3.657, 10.047], [-4.324, 12.555, 10.023], [-0.004, 9.056, 10.031], [-4.327, 6.492, 11.518], [-1.237, 6.296, 11.616], [-7.418, 6.689, 11.611], [-1.837, 2.834, 11.679], [1.818, 5.836, 11.679], [-4.714, 11.153, 12.523], [0.387, 10.46, 12.538], [-2.589, 8.156, 12.636], [-6.07, 4.823, 12.622], [-0.008, 4.334, 12.694], [-3.055, 4.749, 12.71], [-5.601, 8.236, 12.709], [-0.557, 1.028, 12.752], [0.536, 7.637, 12.762], [-2.169, 10.808, 13.062], [-4.331, 6.49, 14.347], [-1.29, 6.147, 14.365], [-7.363, 6.833, 14.357], [-1.808, 2.988, 14.394], [1.8, 5.684, 14.393], [2.149, 8.657, 14.54], [-3.885, 9.5, 14.608], [-4.78, 3.487, 14.604], [-3.495, 12.477, 14.595], [-0.846, 9.144, 14.603], [0.004, 4.331, 15.786], [-5.682, 8.158, 15.879], [-2.979, 4.825, 15.882], [-0.46, 1.337, 15.928], [0.451, 7.332, 15.933], [-6.081, 5.236, 15.949], [-2.585, 7.739, 15.95], [-3.443, 1.793, 16.029], [3.418, 6.896, 16.038], [-2.177, 10.807, 16.136], [-1.231, 6.031, 17.176], [-1.694, 3.098, 17.17], [2.151, 8.674, 17.23], [1.699, 5.571, 17.18], [-4.347, 6.484, 17.179], [-4.74, 3.538, 17.247], [-0.821, 9.055, 17.26], [1.237, 2.615, 17.17], [-3.516, 12.578, 17.253], [-3.954, 9.449, 17.253], [-2.583, 7.759, 18.588], [-2.996, 4.786, 18.609], [0.887, 10.431, 18.66], [0.48, 7.341, 18.651], [-5.673, 8.183, 18.636], [-6.097, 5.199, 18.635], [-2.192, 10.812, 18.672], [0.014, 4.313, 18.634], [-0.467, 1.336, 18.67], [3.415, 6.927, 18.678], [-1.216, 6.028, 20.04], [-1.682, 3.042, 20.118], [2.172, 8.701, 20.115], [1.723, 5.603, 20.118], [-4.371, 6.467, 20.024], [-4.764, 3.499, 20.053], [-0.812, 9.094, 20.026], [1.245, 2.564, 20.116], [-3.527, 12.575, 20.109], [-3.971, 9.509, 20.035]]}}, {"contact_face": "(001)", "contact_strains_percent": [-2.0, -2.0], "area_angstrom2": 37.3, "formula": "As16Cu16In14Ti20", "electron_barrier_eV": -0.67, "hole_barrier_eV": 0.92, "interface_energy_J_per_m2": 0.17, "k_mesh": [4, 4, 1], "largest_force_eV_per_angstrom": 0.07, "relaxation_settled": true, "thickest_mixed_layer_angstrom": 0.0, "contact_atoms": 36, "contact_atoms_over_3.6_angstrom_from_the_semiconductors": 24, "structure_from_the_learned_potential": {"lattice_angstrom": [[4.319, 4.319, 0.0], [-4.319, 4.319, 0.0], [2.136, -2.117, 36.771]], "species": ["Cu", "Cu", "Cu", "Cu", "Ti", "Ti", "Ti", "Ti", "Ti", "Ti", "Ti", "Ti", "As", "As", "In", "In", "As", "As", "In", "In", "As", "As", "In", "In", "As", "As", "In", "In", "As", "As", "In", "In", "As", "As", "In", "In", "As", "As", "In", "In", "As", "As", "Ti", "Ti", "Ti", "Ti", "Ti", "Ti", "Ti", "Ti", "Cu", "Cu", "Cu", "Cu", "Cu", "Cu", "Cu", "Cu", "Ti", "Ti", "Ti", "Ti", "Cu", "Cu", "Cu", "Cu"], "cartesian_positions_angstrom": [[-4.264, 4.284, -14.937], [-2.14, 2.164, -14.935], [-0.024, 4.281, -14.936], [-2.143, 6.402, -14.934], [2.175, 4.281, -13.569], [0.016, 6.442, -13.445], [0.016, 2.12, -13.443], [-2.143, 4.282, -13.386], [0.089, 4.282, -11.685], [4.262, 4.281, -11.682], [2.174, 2.187, -11.678], [2.173, 6.375, -11.679], [-2.145, 4.28, -10.294], [2.17, 4.282, -10.037], [-4.284, 4.323, -8.383], [-0.011, 4.322, -8.382], [0.0, 2.162, -6.908], [0.002, 6.482, -6.908], [-2.16, 2.16, -5.344], [2.16, 2.16, -5.344], [-2.16, 4.319, -3.818], [2.16, 4.319, -3.818], [4.319, 4.319, -2.29], [0.0, 4.319, -2.29], [0.0, 2.16, -0.764], [0.0, 6.478, -0.764], [-2.16, 2.16, 0.764], [2.16, 2.16, 0.764], [-2.16, 4.319, 2.29], [2.16, 4.319, 2.29], [4.319, 4.319, 3.818], [0.0, 4.319, 3.818], [0.0, 2.16, 5.344], [0.0, 6.478, 5.344], [2.153, 6.484, 6.842], [-2.154, 6.485, 6.842], [-2.159, 4.324, 8.409], [2.161, 4.325, 8.41], [0.001, 4.302, 9.88], [0.002, 0.033, 9.884], [-0.011, 6.484, 11.527], [-0.008, 2.164, 11.79], [2.081, 6.48, 13.169], [-2.1, 6.481, 13.172], [-0.006, 8.562, 13.178], [-0.007, 4.397, 13.177], [-0.011, 2.163, 14.877], [2.151, 4.32, 14.938], [-2.167, 4.319, 14.939], [-0.01, 6.482, 15.066], [2.107, 2.162, 16.427], [-2.126, 2.162, 16.429], [-0.006, 0.047, 16.43], [-0.007, 4.283, 16.43], [-0.009, 2.165, 17.724], [-2.167, 4.324, 17.704], [2.152, 4.323, 17.704], [-0.01, 6.484, 17.706], [2.148, 6.484, 19.136], [4.31, 4.323, 19.135], [-0.008, 4.327, 19.134], [2.152, 2.165, 19.136], [-0.008, 2.166, 20.542], [-2.166, 4.325, 20.56], [2.153, 4.324, 20.561], [-0.008, 6.484, 20.559]]}, "structure_relaxed_in_r2scan": {"lattice_angstrom": [[4.319, 4.319, 0.0], [-4.319, 4.319, 0.0], [2.137, -2.117, 36.639]], "species": ["Cu", "Cu", "Cu", "Cu", "Ti", "Ti", "Ti", "Ti", "Ti", "Ti", "Ti", "Ti", "As", "As", "In", "In", "As", "As", "In", "In", "As", "As", "In", "In", "As", "As", "In", "In", "As", "As", "In", "In", "As", "As", "In", "In", "As", "As", "In", "In", "As", "As", "Ti", "Ti", "Ti", "Ti", "Ti", "Ti", "Ti", "Ti", "Cu", "Cu", "Cu", "Cu", "Cu", "Cu", "Cu", "Cu", "Ti", "Ti", "Ti", "Ti", "Cu", "Cu", "Cu", "Cu"], "cartesian_positions_angstrom": [[-4.265, 4.282, -14.883], [-2.144, 2.163, -14.885], [-0.026, 4.282, -14.883], [-2.144, 6.399, -14.886], [2.174, 4.281, -13.502], [0.014, 6.442, -13.444], [0.014, 2.122, -13.443], [-2.145, 4.281, -13.329], [0.103, 4.283, -11.67], [4.244, 4.283, -11.669], [2.174, 2.185, -11.655], [2.173, 6.376, -11.654], [-2.145, 4.277, -10.288], [2.169, 4.275, -9.972], [-4.276, 4.329, -8.412], [-0.019, 4.328, -8.409], [0.0, 2.167, -6.885], [0.002, 6.487, -6.886], [-2.16, 2.16, -5.344], [2.16, 2.16, -5.344], [-2.16, 4.319, -3.818], [2.16, 4.319, -3.818], [4.319, 4.319, -2.29], [0.0, 4.319, -2.29], [0.0, 2.16, -0.764], [0.0, 6.478, -0.764], [-2.16, 2.16, 0.764], [2.16, 2.16, 0.764], [-2.16, 4.319, 2.29], [2.16, 4.319, 2.29], [4.319, 4.319, 3.818], [0.0, 4.319, 3.818], [0.0, 2.16, 5.344], [0.0, 6.478, 5.344], [2.152, 6.48, 6.875], [-2.152, 6.48, 6.876], [-2.159, 4.321, 8.414], [2.161, 4.321, 8.414], [0.001, 4.289, 9.938], [0.001, 0.037, 9.94], [-0.01, 6.481, 11.493], [-0.007, 2.164, 11.818], [2.086, 6.482, 13.181], [-2.101, 6.482, 13.183], [-0.006, 8.552, 13.196], [-0.007, 4.414, 13.196], [-0.007, 2.163, 14.858], [2.153, 4.323, 14.973], [-2.166, 4.323, 14.974], [-0.008, 6.483, 15.034], [2.108, 2.164, 16.418], [-2.125, 2.164, 16.419], [-0.006, 0.046, 16.416], [-0.006, 4.282, 16.416], [-0.008, 2.164, 17.695], [-2.166, 4.323, 17.691], [2.153, 4.323, 17.691], [-0.009, 6.483, 17.668], [2.148, 6.483, 19.093], [4.312, 4.321, 19.084], [-0.007, 4.327, 19.084], [2.154, 2.164, 19.093], [-0.009, 2.164, 20.483], [-2.167, 4.324, 20.486], [2.153, 4.323, 20.487], [-0.009, 6.483, 20.508]]}}], "notes_on_the_results": {"notes": ["in cells 1 and 2 the two interfaces together are rich in the semiconductor's anions, as the search could choose among a face's endings and add atoms; a real contact with fewer to draw on could have another barrier", "at electron barriers under 0.11 eV the Fermi level is inside r²SCAN's own conduction band, whose electrons may hold the barrier up", "a negative interface energy may mean that the two crystals gain by reacting, or may come from where a free chemical potential was put in its range. The barrier is that of the arrangements found, and another search could give a different one", "the search could add or remove atoms at the chemical potentials given, as if from a reservoir, and the interface energy includes what that gained; had the two crystals been their only source, with pure elements left over, the same cells would give 0.41 J/m², or less if those elements reacted in turn"]}, "run_times": ["structure search with the learned potential PET-MAD, 2 runs (66 to 165 atoms): 406 to 1,293 s each on 16 vCPUs (AMD EPYC, Intel Xeon).", "r²SCAN relaxation in our DFT code, 2 runs (66 to 165 atoms): 65 to 231 s each on 16 vCPUs (AMD EPYC).", "r²SCAN single point in our DFT code (165 atoms): 1,167 s on 60 vCPUs (Intel Xeon).", "r²SCAN single point in our DFT code (66 atoms): 47 s on 16 vCPUs (AMD EPYC)."]}